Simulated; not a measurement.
{"formula": "Sb2Se3", "space_group": "R-3c", "property": "relaxed structure and formation energy", "method": {"name": "r²SCAN+rVV10", "program": "our DFT code", "known_error": "On compounds with a large volume per atom in our tests, it missed measured formation enthalpies by 0.06 eV per atom and volumes by 1.7% on average. Its competing phases and elements may have used any of our builds. Put on one zero, their energies agreed within 0.13 meV per atom in nine of ten, but about one magnetic run in fifty ended in another state."}, "notes": ["A learned potential took the relaxation's first steps, and DFT finished it. No distortion of lower symmetry was looked for, except any that an order of spins or orbitals brings, so the crystal may be unstable against one.", "The values with spin–orbit coupling rest on a further run, with no atom moved. All the others leave it out. In our tests on six compounds, our DFT code and VASP differed by 0.01 eV per atom on average in the coupling's effect on the formation energy.", "The hull is built from a list of measured and predicted phases of these elements, in the same method. Most of those were relaxed by a learned potential and then loosely by DFT, which in a few left the potential's cell as it was.", "The formation energy is relative to rhombohedral Sb and trigonal Se.", "Its two gaps alone don't show whether spin–orbit coupling has inverted the bands."], "caution": "Some of these results are doubtful; see the notes after them.", "values": {"formation_energy_eV_per_atom": -0.174, "energy_above_hull_meV_per_atom": 115, "cohesive_energy_eV_per_atom": 2.91, "band_gap_eV": 0.11, "gap_is_direct": false, "least_direct_gap_eV": 0.4, "density_g_per_cm3": 5.36, "volume_Å3_per_atom": 29.77, "magnetic_order": "none", "formation_energy_with_spin_orbit_eV_per_atom": -0.164, "band_gap_with_spin_orbit_eV": 0.07, "least_direct_gap_with_spin_orbit_eV": 0.22, "dimensions_of_bonding": 3, "is_polar": false, "nearest_neighbours_Å": {"Sb–Se": 2.78}, "neighbours": {"Sb": "6 Se (3 at 2.78 and 3 at 2.97 Å) [SbSe₆ octahedron, angles 84 to 99°]", "Se": "4 Sb (2 at 2.78 and 2 at 2.97 Å)"}, "shortest_distances_of_other_pairs_Å": {"Sb–Sb": 3.55}, "lowest_mixture_of_other_formulas": [{"formula": "SbSe2", "space_group": "C2/m", "share_of_atoms": 0.514, "formation_energy_eV_per_atom": -0.242, "structure_is_by_analogy": true}, {"formula": "Sb8Se9", "space_group": "R-3m", "share_of_atoms": 0.486, "formation_energy_eV_per_atom": -0.235, "structure_is_by_analogy": true}], "energy_above_that_mixture_meV_per_atom": 65}, "measured": ["Measured on Sb2Se3 (orthorhombic, Pnma): band gap 1.2 eV (0 K, approximate).", "Measured on Sb2Se3 (Pnma): band gap 1.15 eV.", "Measured on Sb2Se3 (phase not stated): band gap 1.18 eV (direct).", "Measured on Sb2Se3 (Pnma): cohesive energy 2.82 eV per atom (heats of formation).", "Measured on Sb2Se3 (orthorhombic, Pnma): density 5.81 g/cm³.", "Measured on Sb2Se3 (orthorhombic, Pnma): density 5.84 g/cm³.", "Measured on Sb2Se3 (Pnma): formation enthalpy -128 kJ/mol (at 298.15 K, by direct synthesis calorimetry).", "Measured on Sb2Se3 (phase not stated): formation enthalpy -133 kJ/mol (298.15 K, derived from enthalpy of mixing at 935 K, liquid mixing calorimetry).", "Measured on Sb2Se3 (orthorhombic, Pnma): formation enthalpy -127.6 kJ/mol (298 K).", "Measured on Sb2Se3 (Pnma): smallest direct gap 1.22 eV.", "Measured on Sb2Se3 (orthorhombic, Pnma): smallest direct gap 1.17 eV (298 K).", "Measured on Sb2Se3 (phase not stated): smallest direct gap 1.17 eV (polycrystal, stoichiometric).", "Measured on Sb2Se3 (Pnma): volume 27.09 Å³/atom (diffraction)."], "structure": {"cell": {"a": 7.324, "c": 19.223}, "sites": [["Sb", "12c", 0, 0, 0.1577], ["Se", "18e", 0.2922, 0, 0.25]], "relaxed_in": "r²SCAN+rVV10", "before_relaxation": {"source": "a calculated one from the Alexandria database", "space_group": "R-3c", "cell": {"a": 7.452, "c": 19.413}, "sites": [["Sb", "12c", 0, 0, 0.1584], ["Se", "18e", 0.2886, 0, 0.25]]}}, "notes_on_the_results": {"notes": ["With a gap as narrow as this crystal's, r²SCAN+rVV10 can put the wrong valley lowest, as it does in Ge.", "Through its 6 Se, Sb shares a face with 1 Sb, edges with 3 Sb, and corners with 9 Sb (Sb–Se–Sb 118 to 135°).", "The crystal lies 115 meV per atom above another structure of this formula, a measured one (COD 1537807) in space group Pnma, whose strongest bonds, judged by their lengths, form chains. That structure has a formation energy of −0.289 eV per atom and 27.5 Å³ per atom, and is listed with 20 atoms in its primitive cell. On its own mesh of k-points, that structure's gap is 1.1 eV in r²SCAN+rVV10.", "No moments survive from a start with parallel spins.", "The band gap is indirect, from a point near k = (0, 0, 0.56) to a point near k = (0, 0.31, 0.74). The least direct gap lies at a point near k = (0, 0.01, 0.45). Here k is in the reciprocal axes of the conventional cell.", "In r²SCAN+rVV10, a gap as narrow as this crystal's is often half the real one, or less."]}, "run_times": {"relaxation_and_ground_state": ["The learned potential PET-MAD, first guess at the structure, which DFT may not use (10 atoms): 18 s on 4 vCPUs (AMD EPYC).", "Our DFT code, r²SCAN+rVV10 single point, 5 runs (10 atoms): from 7 s (50 k-points, light settings) to 10 s (50 k-points, spin-polarised, light settings) on 4 vCPUs (AMD EPYC), summing to 45 s.", "Our DFT code, r²SCAN+rVV10 relaxation (10 atoms, 4×4×4 k-mesh, 5 steps): 5 s on 16 vCPUs (AMD EPYC).", "Our DFT code, r²SCAN+rVV10 single point with band energies, 3 runs (10 atoms, 108 k-points): from 5 s (bands at 45 k-points) to 15 s (bands at 62 k-points) on 16 vCPUs, summing to 25 s.", "Our DFT code, r²SCAN+rVV10 single point with band energies (10 atoms, 108 k-points, bands at 19 k-points): 10 s on 4 vCPUs (AMD EPYC).", "Our DFT code, r²SCAN+rVV10+SOC single point with band energies, 2 runs (10 atoms, 50 k-points): 8 s (bands at 12 k-points) and 11 s (with a search for the band edges over many further k-points) on 16 vCPUs (AMD EPYC).", "Together these used 18 vCPU-minutes."]}}